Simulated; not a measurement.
{"material": "amorphous SiO₂/largely crystalline HfO₂ with an oxide layer of 50% Pr and 50% W", "family": "dipole layers between amorphous silica and largely crystalline hafnia", "design": {"dopant": "Pr", "codopant": "W", "share": 50}, "added_cations_1e14_per_cm2": {"Pr": 3.63, "W": 3.63}, "method": "Learned potentials made this structure. NEP89 quenched the two films, and PET-MAD relaxed them, and then, with every mass set to 25 u, melted the middle of the stack at 5000 K, held it at 3200 K for 4.5 ps, cooled it to 1400 K in 9 ps and then to 100 K, and relaxed it. r²SCAN in our DFT code at 500 eV (PAW, Γ point, dipole correction) then relaxed it for up to 12 steps, towards 0.12 eV/Å. Atoms tagged 0 stayed where the potentials put them, and those tagged 2 moved as one body. The undoped stacks' and crystalline oxides' values were calculated beforehand in our DFT code, with the same PAW files. A threshold shift is the vacuum step of a blank, which is the same stack with a layer of HfO₂, less this stack's. The learned potential is poor for open 4f shells, so it melted La in place of Pr, and only the DFT relaxation tells the two apart. There Pr is trivalent, with its 4f electrons held in the core, so their levels are left out of the gap.", "check_against_measurements": "This method missed its check: for six elements, differences between mean shifts were 0.32 V off, where 0.25 was allowed and predicting no change gives 0.44. That supports a large change's direction, and not its size. The other quantities are unchecked. No measured shift was compared for Pr. No measured shift was compared for W.", "limits": "There is no silicon channel, gate metal or fixed charge, and the layer was put at the interface by hand. The potentials have no explicit long-range electrostatics. PET-MAD's energies favour large dipoles more than r²SCAN's do, so it probably exaggerates differences between layers. The slab's free faces can set its gap. The melt's height is fixed by an assumed volume for each oxide, which the added thickness mostly repeats.", "note": "This is one small glass. Its step scatters from glass to glass by 0.6 to 1.2 V, depending on the layer, so only the mean of many is a prediction. A state's shares are as our DFT code divides it among the atoms, and another division would give other shares.", "caution": "Some of these results are doubtful; see the notes after them.", "zero_of_the_shifts": "The blank only adds HfO₂ to HfO₂, which should shift nothing, yet its vacuum step lies 0.26 ± 0.05 V from that of the stack with no layer, for an unknown cause. So the zero of these shifts is unsure by about that much, and those from the blank were mostly more negative than the measured ones.", "threshold_shift_of_all_cells_V": {"mean": -0.408, "standard_error": 0.081, "cells": 127, "mean_from_the_stack_with_no_layer": -0.145}, "r2SCAN": {"vacuum_step_hafnia_less_silica_eV": -1.83, "slab_gap_eV": 3.563, "highest_filled_state_shares": {"O": 0.95, "Si": 0.03, "Hf": 0.0, "W": 0.0, "Pr": 0.01}, "lowest_empty_state_shares": {"O": 0.41, "Si": 0.01, "Hf": 0.01, "W": 0.55, "Pr": 0.01}, "threshold_shift_V": 0.212, "largest_force_left_eV_per_angstrom": 0.577, "dopants": {"Pr": {"effective_coordination_number": 5.68, "oxygen_bond_angstrom": 2.433, "share_of_its_oxygens_on_Si": 0.43, "share_of_its_oxygens_on_Hf": 0.39}, "W": {"effective_coordination_number": 4.25, "oxygen_bond_angstrom": 1.818, "share_of_its_oxygens_on_Si": 0.18, "share_of_its_oxygens_on_Hf": 0.29}}, "Si_O_Si_bridges": 43, "oxygens_on_one_Si": 10, "O_O_bonds": 0}, "structure_from_the_learned_potentials": {"cell_angstrom": [10.5, 10.5, 30.0], "elements": "O O O O O O Si Si O Si Si O Si Si O O O Si O O O O O Si O Si O O O O O O Si O O Si Si Si O Si O O O O Si O O O Si O O Si Si Si O Si O O O Si O Si O O O Si O O O Si O O O Hf O Hf O O Hf O O O O O Hf Hf O O O O O O Hf O Hf O O O O Hf O O O O O O Hf Hf Hf Hf O O Hf O O O Hf Hf O O O Hf O O O Hf Hf Hf O Hf O O O Hf Hf O O Hf O O O O O Hf W O O O O O O O O O Pr W Pr W Pr O O W O O O O O Pr O O", "tags": "01001011010111000000111110000110010111011001010100001110001000111111111121122112221212221211211211112221111212112222212221212222212112111211211111111111111111111111111111", "positions_angstrom": [[6.141, 8.973, 7.308], [0.648, 3.383, 15.118], [9.391, 1.949, 9.068], [10.166, 5.298, 6.262], [1.121, 7.644, 9.719], [6.963, 2.756, 8.421], [8.36, 3.202, 9.141], [2.147, 8.582, 12.423], [1.742, 6.793, 5.49], [4.726, 8.92, 10.472], [8.683, 5.002, 6.868], [9.145, 0.351, 11.198], [6.695, 3.827, 11.484], [5.115, 1.036, 11.429], [5.403, 3.307, 6.463], [3.148, 7.397, 7.667], [1.824, 9.548, 7.992], [3.17, 6.574, 6.262], [3.683, 3.306, 8.441], [4.172, 9.455, 9.058], [5.747, 10.11, 10.96], [10.096, 0.259, 13.692], [8.565, 4.786, 15.159], [1.322, 3.622, 10.962], [5.472, 7.483, 10.209], [0.199, 6.823, 6.013], [8.494, 9.266, 6.584], [4.538, 7.1, 5.534], [6.724, 8.22, 5.013], [6.043, 2.35, 11.545], [0.917, 5.118, 10.456], [7.877, 6.436, 6.647], [0.592, 8.653, 8.578], [8.836, 2.452, 16.24], [10.077, 9.801, 9.062], [9.056, 0.413, 9.56], [1.829, 6.45, 10.548], [8.27, 8.188, 13.88], [7.638, 0.006, 8.823], [7.239, 5.237, 14.218], [9.226, 8.127, 15.185], [3.407, 5.007, 6.514], [8.854, 4.558, 8.442], [1.505, 2.522, 9.711], [5.357, 8.448, 5.952], [3.916, 6.544, 16.124], [4.016, 9.436, 6.294], [2.986, 3.65, 11.166], [8.147, 7.855, 5.802], [7.968, 3.675, 6.183], [6.979, 1.038, 6.475], [7.304, 10.127, 7.296], [3.133, 2.676, 9.831], [4.946, 5.971, 9.851], [9.154, 8.547, 12.562], [4.506, 4.257, 7.43], [0.11, 7.644, 7.415], [5.345, 5.358, 8.343], [7.522, 6.744, 13.73], [3.329, 9.028, 7.742], [9.567, 7.525, 5.034], [6.842, 2.643, 6.811], [8.072, 3.588, 10.671], [3.557, 8.87, 11.604], [4.756, 0.689, 13.015], [9.997, 9.924, 12.295], [0.377, 3.128, 12.12], [4.82, 9.001, 14.943], [5.707, 4.95, 10.892], [8.703, 4.04, 16.65], [3.341, 6.083, 10.036], [3.954, 1.382, 10.359], [10.306, 3.628, 24.985], [3.478, 9.44, 19.524], [3.09, 7.85, 20.71], [10.304, 10.319, 23.46], [5.054, 9.2, 23.172], [6.754, 5.326, 21.264], [5.049, 6.645, 20.81], [5.054, 6.478, 22.973], [5.055, 3.949, 23.163], [6.802, 3.629, 24.982], [1.449, 2.831, 19.297], [8.554, 9.204, 23.167], [5.037, 1.571, 20.847], [6.804, 5.067, 23.453], [10.307, 6.435, 24.925], [10.302, 1.185, 24.936], [6.817, 2.651, 21.012], [1.553, 9.199, 23.168], [10.468, 7.877, 20.621], [3.334, 5.32, 21.28], [1.553, 7.726, 24.557], [3.357, 0.114, 21.302], [3.228, 4.03, 19.525], [8.555, 3.954, 23.171], [8.675, 2.904, 19.249], [7.128, 1.481, 14.104], [5.054, 5.378, 19.26], [6.718, 9.318, 19.86], [5.062, 1.228, 22.976], [8.554, 6.481, 22.97], [3.301, 8.875, 24.987], [6.814, 0.125, 21.381], [1.557, 5.402, 19.333], [1.611, 10.322, 19.425], [6.812, 4.116, 19.545], [1.554, 2.48, 24.561], [8.61, 6.84, 20.888], [5.054, 7.728, 24.56], [4.997, 2.965, 19.247], [3.247, 2.613, 21.019], [10.306, 5.065, 23.454], [3.305, 6.432, 24.929], [1.559, 6.476, 22.971], [10.302, 8.876, 24.984], [3.304, 10.313, 23.459], [10.196, 9.524, 19.229], [6.804, 6.435, 24.928], [6.805, 8.877, 24.985], [8.555, 1.234, 22.976], [1.506, 1.423, 20.821], [1.556, 3.947, 23.167], [6.828, 7.854, 21.244], [3.306, 3.626, 24.984], [3.305, 5.065, 23.454], [8.553, 7.731, 24.555], [5.056, 2.481, 24.558], [3.307, 1.184, 24.928], [8.595, 1.59, 20.902], [1.55, 1.227, 22.978], [5.148, 8.14, 19.413], [5.122, 0.16, 19.386], [6.804, 10.319, 23.46], [10.334, 4.118, 19.567], [10.194, 0.122, 21.181], [0.088, 8.314, 17.686], [8.555, 2.481, 24.562], [10.104, 0.479, 17.679], [10.281, 5.36, 21.312], [6.809, 1.186, 24.936], [7.732, 10.262, 16.414], [8.267, 0.24, 19.271], [1.529, 6.619, 20.901], [8.297, 1.038, 17.425], [2.079, 8.817, 14.002], [7.362, 4.231, 12.92], [7.299, 4.413, 17.406], [5.176, 0.945, 15.811], [1.861, 7.006, 12.07], [9.952, 4.63, 17.458], [3.438, 8.984, 17.49], [2.993, 3.653, 17.339], [10.314, 2.667, 21.155], [5.283, 3.321, 16.45], [2.122, 2.806, 15.916], [8.69, 7.034, 17.227], [4.659, 8.052, 16.449], [0.762, 9.531, 15.679], [7.107, 9.329, 13.939], [6.348, 7.768, 17.002], [5.914, 0.23, 14.382], [5.911, 4.905, 14.976], [8.376, 8.257, 19.249], [3.432, 2.949, 14.781], [0.975, 9.544, 11.749], [8.522, 5.546, 19.415], [9.414, 2.53, 13.606], [1.945, 1.079, 16.194], [6.771, 1.872, 17.805]]}, "structure_after_r2SCAN": {"cell_angstrom": [10.5, 10.5, 30.0], "elements": "O O O O O O Si Si O Si Si O Si Si O O O Si O O O O O Si O Si O O O O O O Si O O Si Si Si O Si O O O O Si O O O Si O O Si Si Si O Si O O O Si O Si O O O Si O O O Si O O O Hf O Hf O O Hf O O O O O Hf Hf O O O O O O Hf O Hf O O O O Hf O O O O O O Hf Hf Hf Hf O O Hf O O O Hf Hf O O O Hf O O O Hf Hf Hf O Hf O O O Hf Hf O O Hf O O O O O Hf W O O O O O O O O O Pr W Pr W Pr O O W O O O O O Pr O O", "tags": "01001011010111000000111110000110010111011001010100001110001000111111111121122112221212221211211211112221111212112222212221212222212112111211211111111111111111111111111111", "positions_angstrom": [[6.141, 8.973, 7.308], [0.176, 3.648, 15.026], [9.391, 1.949, 9.068], [10.166, 5.298, 6.262], [1.114, 7.656, 9.724], [6.963, 2.756, 8.421], [8.361, 3.198, 9.14], [2.076, 8.602, 12.441], [1.742, 6.793, 5.49], [4.676, 8.926, 10.493], [8.683, 5.002, 6.868], [9.116, 0.422, 11.186], [6.626, 3.823, 11.431], [5.03, 1.042, 11.38], [5.403, 3.307, 6.463], [3.148, 7.397, 7.667], [1.824, 9.548, 7.992], [3.17, 6.574, 6.262], [3.683, 3.306, 8.441], [4.172, 9.455, 9.058], [5.7, 10.122, 10.952], [9.987, 0.335, 13.683], [8.196, 5.139, 15.134], [1.275, 3.623, 10.934], [5.423, 7.489, 10.224], [0.199, 6.823, 6.013], [8.494, 9.266, 6.584], [4.538, 7.1, 5.534], [6.724, 8.22, 5.013], [5.96, 2.36, 11.458], [0.883, 5.134, 10.466], [7.877, 6.436, 6.647], [0.592, 8.653, 8.578], [8.384, 2.714, 16.114], [10.077, 9.801, 9.062], [9.055, 0.418, 9.549], [1.8, 6.459, 10.564], [7.973, 8.342, 13.757], [7.638, 0.006, 8.823], [6.967, 5.409, 14.034], [8.845, 8.32, 15.132], [3.407, 5.007, 6.514], [8.854, 4.558, 8.442], [1.458, 2.565, 9.649], [5.357, 8.448, 5.952], [4.053, 6.759, 16.391], [4.016, 9.436, 6.294], [2.936, 3.626, 11.154], [8.147, 7.855, 5.802], [7.968, 3.675, 6.183], [6.979, 1.038, 6.475], [7.304, 10.127, 7.296], [3.082, 2.677, 9.804], [4.905, 5.987, 9.837], [8.993, 8.654, 12.527], [4.506, 4.257, 7.43], [0.11, 7.644, 7.415], [5.345, 5.358, 8.343], [7.254, 6.894, 13.5], [3.329, 9.028, 7.742], [9.567, 7.525, 5.034], [6.842, 2.643, 6.811], [8.037, 3.569, 10.672], [3.482, 8.898, 11.605], [4.594, 0.743, 12.942], [9.916, 9.977, 12.294], [0.318, 3.098, 12.065], [4.691, 9.329, 15.306], [5.653, 4.959, 10.869], [8.236, 4.288, 16.538], [3.301, 6.076, 10.027], [3.872, 1.358, 10.302], [9.742, 3.81, 24.802], [2.854, 9.639, 19.383], [2.578, 8.031, 20.581], [9.74, 10.5, 23.276], [4.49, 9.382, 22.989], [6.168, 5.476, 21.102], [4.472, 6.798, 20.598], [4.489, 6.66, 22.79], [4.491, 4.13, 22.98], [6.238, 3.811, 24.799], [0.904, 3.014, 19.124], [7.99, 9.386, 22.983], [4.504, 1.71, 20.654], [6.24, 5.249, 23.27], [9.742, 6.616, 24.741], [9.738, 1.367, 24.753], [6.274, 2.803, 20.849], [0.989, 9.38, 22.984], [9.986, 8.076, 20.525], [2.799, 5.486, 21.106], [0.989, 7.908, 24.373], [2.802, 0.292, 21.138], [2.691, 4.192, 19.372], [7.991, 4.135, 22.987], [8.148, 3.085, 19.101], [6.987, 1.592, 13.868], [4.522, 5.538, 19.069], [6.164, 9.426, 19.483], [4.498, 1.409, 22.792], [7.99, 6.663, 22.787], [2.737, 9.056, 24.804], [6.262, 0.237, 21.133], [1.025, 5.578, 19.188], [1.057, 10.581, 19.26], [6.28, 4.271, 19.396], [0.99, 2.661, 24.378], [8.097, 7.053, 20.727], [4.489, 7.91, 24.376], [4.459, 3.124, 19.108], [2.702, 2.777, 20.859], [9.742, 5.247, 23.27], [2.74, 6.614, 24.745], [0.994, 6.658, 22.787], [9.738, 9.058, 24.8], [2.74, 10.495, 23.275], [9.677, 9.728, 19.068], [6.239, 6.617, 24.744], [6.24, 9.059, 24.802], [7.991, 1.415, 22.792], [0.952, 1.637, 20.663], [0.992, 4.128, 22.983], [6.195, 7.998, 20.894], [2.741, 3.808, 24.8], [2.741, 5.246, 23.27], [7.989, 7.913, 24.372], [4.492, 2.663, 24.374], [2.742, 1.366, 24.745], [8.022, 1.728, 20.716], [0.986, 1.408, 22.795], [4.463, 8.273, 19.044], [4.532, 0.297, 19.177], [6.24, 10.501, 23.277], [9.804, 4.303, 19.441], [9.624, 0.294, 21.0], [-0.282, 8.442, 17.642], [7.99, 2.662, 24.379], [9.524, 0.552, 17.439], [9.744, 5.553, 21.153], [6.244, 1.368, 24.752], [7.168, 10.674, 16.03], [7.686, 0.443, 19.03], [0.996, 6.807, 20.735], [7.768, 1.289, 17.228], [1.974, 8.848, 14.017], [7.278, 4.28, 12.866], [6.814, 4.658, 17.264], [4.856, 1.472, 15.536], [1.824, 7.019, 12.084], [9.468, 4.855, 17.388], [2.785, 9.199, 17.345], [2.497, 3.909, 17.204], [9.757, 2.835, 21.001], [4.766, 3.734, 16.278], [1.651, 3.033, 15.787], [8.321, 7.242, 17.129], [4.406, 8.391, 16.795], [0.563, 9.613, 15.636], [6.768, 9.427, 13.77], [6.182, 8.533, 17.426], [5.746, 0.454, 14.374], [5.579, 5.055, 14.662], [7.988, 8.478, 19.202], [2.939, 3.228, 14.639], [0.886, 9.548, 11.769], [7.985, 5.747, 19.293], [9.221, 2.568, 13.458], [1.462, 1.301, 16.055], [6.278, 2.163, 17.625]]}, "notes_on_the_results": {"known_limit": "Where our DFT code holds a lanthanide's 4f shell in the core, it uses pslibrary's PAW files with an added f projector. That projector was set by agreement with VASP, so a repeat in VASP isn't wholly independent. "}, "run_times": ["melt and quench of 2 cells with the learned potential PET-MAD, 64 runs (170 atoms): 2,576 to 5,684 s each on 4 vCPUs (AMD EPYC, Intel Xeon).", "r²SCAN relaxation in our DFT code, 128 runs (170 atoms): 158 to 1,750 s each on 16 vCPUs (AMD EPYC, Intel Xeon).", "HSE06 single point in our DFT code, 4 runs (170 atoms): 580 to 999 s each on 16 vCPUs (AMD EPYC, Intel Xeon)."]}